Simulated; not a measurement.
{"material": "amorphous Si₀.₅Ti₀.₅O₁.₂₂N₀.₅₂ on GaN", "family": "amorphous insulators on GaN and silicon carbide", "design": {"channel": "GaN", "host": "Ti", "guest": "Si", "share": 0.5, "nitrogen": 0.3}, "what": "one periodic stack of amorphous Si₀.₅Ti₀.₅O₁.₂₂N₀.₅₂ and GaN(0001), with two interfaces", "formula": "Ga120Ti22H18N146O58Si22", "method": "Quenched from the melt with the learned potential PET-MAD, and partly relaxed in r²SCAN with the channel's inner planes held. The barriers use this stack's line-up, HSE06 edges for the channel, and dielectric-dependent PBE0 edges for the vibrating glass. The channel is two mirrored halves, whose backs are capped with hydrogen and face each other across a gap.", "check_against_measurements": {"summary": "Barriers for holes were compared with 18 photoemission values from three groups, mostly of simple oxides on GaN. A change of insulator within one group's values was 0.63 eV off, against 1.03 eV for predicting no change, but among the metal oxides alone it was hardly better than predicting no change. Barriers for electrons failed the same check (1.6 eV off, no better than no change), and oxynitrides, the interface's own dipole and the other properties are unchecked.", "properties": {"barrier for holes": {"bar": "missed, with an error in a change of 0.63 eV, where 0.5 was allowed and predicting no change gives 1.03", "least_change_taken_as_resolved": "0.65 eV"}}, "failed": {"barrier for electrons": "an error in a change of 1.63 eV, against a bar of 0.50 and 1.60 for predicting no change"}}, "known_limit": "Against 12 measured cases on GaN and SiC, ten of this method's conduction edges were within about 0.8 eV, as often high as low. MgO's was about 3 eV too low, and that of an oxide of Al and Ti 1.5 eV too high. So a change in the barrier for electrons between insulators was no better than predicting none.", "caveats": ["By our own rule, a cell is partly crystallised if its cations' strongest Bragg peak is over half a perfect crystal's. Glassy ones have 0.15 to 0.4 of it, and some lie between.", "The hybrid's gaps of these glasses can miss those of real films by about 2 eV either way. Silica's is 9.9 eV against a measured 8.9 (Afanas'ev and Stesmans, 2000), and MgO's barriers on GaN are 2.3 eV for holes and 0.1 for electrons, against a measured 1.2 and 2.8 (Supardan and colleagues, 2019)."], "against_photoemission": "This very pair wasn't compared. In the check's SiO₂ on GaN, the barrier for holes is within 0.1 eV of the median of 2 series of measurements (whose values span 1.2 eV). In the check's TiO₂ on GaN, the insulator's conduction edge over the channel's valence edge is 0.53 eV above one group's measured value, and the barrier for holes is 0.34 eV above one group's measured value. Nitrogen moves the valence edge, and this design may miss by another amount.", "quench_ps": 13.8, "partly_crystallised": false, "strongest_bragg_peak_of_the_cations": 0.241, "barriers_ev": {"electrons": 1.177, "holes": 0.244}, "r2scan_gap_at_one_k_point_ev": 1.943, "largest_force_left_ev_angstrom": 0.079, "structure_from_learned_potential": {"lattice_angstrom": [[9.567, 5.524, 0.0], [-9.567, 5.524, 0.0], [0.0, 0.0, 45.875]], "sites_fractional": [["Ga", 0.9966, 0.5038, 0.6106], ["Ga", 0.1758, 0.8343, 0.6116], ["Ga", 0.0019, 0.9997, 0.6119], ["Ga", 0.167, 0.3291, 0.611], ["Ga", 0.3298, 0.6637, 0.6125], ["Ga", 0.3326, 0.1649, 0.61], ["Ga", 0.4998, 0.4999, 0.6071], ["Ga", 0.6681, 0.8337, 0.6117], ["Ga", 0.5058, 0.0086, 0.6112], ["Ga", 0.6747, 0.3366, 0.6092], ["Ga", 0.8313, 0.6646, 0.6146], ["Ga", 0.8283, 0.1626, 0.612], ["N", 0.1677, 0.666, 0.5968], ["N", 0.3364, 0.0006, 0.5959], ["N", 0.1647, 0.1652, 0.5964], ["N", 0.3295, 0.4969, 0.5969], ["N", 0.4991, 0.8336, 0.5995], ["N", 0.5024, 0.3322, 0.5975], ["N", 0.6698, 0.6689, 0.5969], ["N", 0.8355, 0.0012, 0.5983], ["N", 0.6715, 0.1667, 0.5954], ["N", 0.8359, 0.5089, 0.5957], ["N", 0.0022, 0.8313, 0.6004], ["N", 0.9984, 0.332, 0.6007], ["Ga", 0.1673, 0.6672, 0.5548], ["Ga", 0.3338, 0.9997, 0.5544], ["Ga", 0.1663, 0.1662, 0.5544], ["Ga", 0.3322, 0.4999, 0.5544], ["Ga", 0.4995, 0.8334, 0.5558], ["Ga", 0.5003, 0.3323, 0.5545], ["Ga", 0.6687, 0.6679, 0.5547], ["Ga", 0.8337, 0.0003, 0.5552], ["Ga", 0.667, 0.166, 0.5539], ["Ga", 0.8338, 0.5022, 0.5543], ["Ga", 0.0001, 0.8322, 0.5561], ["Ga", 0.9994, 0.333, 0.5556], ["N", 0.0, 0.5, 0.541], ["N", 0.1667, 0.8333, 0.541], ["N", 0.0, 0.0, 0.541], ["N", 0.1667, 0.3333, 0.541], ["N", 0.3333, 0.6667, 0.541], ["N", 0.3333, 0.1667, 0.541], ["N", 0.5, 0.5, 0.541], ["N", 0.6667, 0.8333, 0.541], ["N", 0.5, 0.0, 0.541], ["N", 0.6667, 0.3333, 0.541], ["N", 0.8333, 0.6667, 0.541], ["N", 0.8333, 0.1667, 0.541], ["Ga", 0.0, 0.5, 0.4984], ["Ga", 0.1667, 0.8333, 0.4984], ["Ga", 0.0, 0.0, 0.4984], ["Ga", 0.1667, 0.3333, 0.4984], ["Ga", 0.3333, 0.6667, 0.4984], ["Ga", 0.3333, 0.1667, 0.4984], ["Ga", 0.5, 0.5, 0.4984], ["Ga", 0.6667, 0.8333, 0.4984], ["Ga", 0.5, 0.0, 0.4984], ["Ga", 0.6667, 0.3333, 0.4984], ["Ga", 0.8333, 0.6667, 0.4984], ["Ga", 0.8333, 0.1667, 0.4984], ["N", 0.1667, 0.6667, 0.4844], ["N", 0.3333, 1.0, 0.4844], ["N", 0.1667, 0.1667, 0.4844], ["N", 0.3333, 0.5, 0.4844], ["N", 0.5, 0.8333, 0.4844], ["N", 0.5, 0.3333, 0.4844], ["N", 0.6667, 0.6667, 0.4844], ["N", 0.8333, 1.0, 0.4844], ["N", 0.6667, 0.1667, 0.4844], ["N", 0.8333, 0.5, 0.4844], ["N", 0.0, 0.8333, 0.4844], ["N", 1.0, 0.3333, 0.4844], ["Ga", 0.1667, 0.6667, 0.4418], ["Ga", 0.3333, 1.0, 0.4418], ["Ga", 0.1667, 0.1667, 0.4418], ["Ga", 0.3333, 0.5, 0.4418], ["Ga", 0.5, 0.8333, 0.4418], ["Ga", 0.5, 0.3333, 0.4418], ["Ga", 0.6667, 0.6667, 0.4418], ["Ga", 0.8333, 1.0, 0.4418], ["Ga", 0.6667, 0.1667, 0.4418], ["Ga", 0.8333, 0.5, 0.4418], ["Ga", 0.0, 0.8333, 0.4418], ["Ga", 1.0, 0.3333, 0.4418], ["N", 0.0, 0.5, 0.4278], ["N", 0.1667, 0.8333, 0.4278], ["N", 0.0, 0.0, 0.4278], ["N", 0.1667, 0.3333, 0.4278], ["N", 0.3333, 0.6667, 0.4278], ["N", 0.3333, 0.1667, 0.4278], ["N", 0.5, 0.5, 0.4278], ["N", 0.6667, 0.8333, 0.4278], ["N", 0.5, 0.0, 0.4278], ["N", 0.6667, 0.3333, 0.4278], ["N", 0.8333, 0.6667, 0.4278], ["N", 0.8333, 0.1667, 0.4278], ["Ga", 0.0, 0.5, 0.3852], ["Ga", 0.1667, 0.8333, 0.3852], ["Ga", 0.0, 0.0, 0.3852], ["Ga", 0.1667, 0.3333, 0.3852], ["Ga", 0.3333, 0.6667, 0.3852], ["Ga", 0.3333, 0.1667, 0.3852], ["Ga", 0.5, 0.5, 0.3852], ["Ga", 0.6667, 0.8333, 0.3852], ["Ga", 0.5, 0.0, 0.3852], ["Ga", 0.6667, 0.3333, 0.3852], ["Ga", 0.8333, 0.6667, 0.3852], ["Ga", 0.8333, 0.1667, 0.3852], ["N", 0.1667, 0.6667, 0.3712], ["N", 0.3333, 1.0, 0.3712], ["N", 0.1667, 0.1667, 0.3712], ["N", 0.3333, 0.5, 0.3712], ["N", 0.5, 0.8333, 0.3712], ["N", 0.5, 0.3333, 0.3712], ["N", 0.6667, 0.6667, 0.3712], ["N", 0.8333, 1.0, 0.3712], ["N", 0.6667, 0.1667, 0.3712], ["N", 0.8333, 0.5, 0.3712], ["N", 0.0, 0.8333, 0.3712], ["N", 1.0, 0.3333, 0.3712], ["H", 0.3333, 1.0, 0.349], ["H", 0.1667, 0.1667, 0.349], ["H", 0.3333, 0.5, 0.349], ["H", 0.5, 0.8333, 0.349], ["H", 0.6667, 0.6667, 0.349], ["H", 0.6667, 0.1667, 0.349], ["H", 0.8333, 0.5, 0.349], ["H", 0.0, 0.8333, 0.349], ["H", 1.0, 0.3333, 0.349], ["Ga", 0.0022, 0.5046, 0.0021], ["Ga", 0.1636, 0.8386, 0.9994], ["Ga", 0.9935, 0.0018, 0.9994], ["Ga", 0.1674, 0.3384, 0.0016], ["Ga", 0.3316, 0.6705, 0.9999], ["Ga", 0.3311, 0.171, 0.0021], ["Ga", 0.5009, 0.5058, 0.0048], ["Ga", 0.6641, 0.8393, 0.9964], ["Ga", 0.4988, 0.0063, 0.002], ["Ga", 0.6638, 0.3422, 0.0022], ["Ga", 0.839, 0.67, 0.9974], ["Ga", 0.8316, 0.1759, 0.0001], ["N", 0.168, 0.6743, 0.0139], ["N", 0.3308, 0.0033, 0.0139], ["N", 0.1615, 0.1673, 0.0137], ["N", 0.3324, 0.5061, 0.016], ["N", 0.4989, 0.838, 0.0136], ["N", 0.4966, 0.3367, 0.0166], ["N", 0.6731, 0.676, 0.0121], ["N", 0.8268, 0.0057, 0.0127], ["N", 0.6649, 0.1737, 0.0142], ["N", 0.8344, 0.5043, 0.0148], ["N", 0.9971, 0.8375, 0.0138], ["N", 0.9993, 0.3346, 0.0148], ["Ga", 0.1676, 0.6682, 0.0565], ["Ga", 0.3326, 0.9997, 0.0568], ["Ga", 0.1653, 0.1662, 0.0566], ["Ga", 0.3327, 0.5009, 0.0577], ["Ga", 0.5004, 0.8333, 0.0562], ["Ga", 0.4996, 0.3333, 0.0581], ["Ga", 0.6697, 0.6699, 0.0559], ["Ga", 0.8319, 0.0004, 0.0558], ["Ga", 0.6669, 0.1675, 0.0569], ["Ga", 0.8336, 0.5012, 0.0569], ["Ga", 0.9993, 0.8335, 0.0561], ["Ga", 0.9997, 0.333, 0.0571], ["N", 0.0, 0.5, 0.0706], ["N", 0.1667, 0.8333, 0.0706], ["N", 0.0, 0.0, 0.0706], ["N", 0.1667, 0.3333, 0.0706], ["N", 0.3333, 0.6667, 0.0706], ["N", 0.3333, 0.1667, 0.0706], ["N", 0.5, 0.5, 0.0706], ["N", 0.6667, 0.8333, 0.0706], ["N", 0.5, 0.0, 0.0706], ["N", 0.6667, 0.3333, 0.0706], ["N", 0.8333, 0.6667, 0.0706], ["N", 0.8333, 0.1667, 0.0706], ["Ga", 0.0, 0.5, 0.1132], ["Ga", 0.1667, 0.8333, 0.1132], ["Ga", 0.0, 0.0, 0.1132], ["Ga", 0.1667, 0.3333, 0.1132], ["Ga", 0.3333, 0.6667, 0.1132], ["Ga", 0.3333, 0.1667, 0.1132], ["Ga", 0.5, 0.5, 0.1132], ["Ga", 0.6667, 0.8333, 0.1132], ["Ga", 0.5, 0.0, 0.1132], ["Ga", 0.6667, 0.3333, 0.1132], ["Ga", 0.8333, 0.6667, 0.1132], ["Ga", 0.8333, 0.1667, 0.1132], ["N", 0.1667, 0.6667, 0.1272], ["N", 0.3333, 1.0, 0.1272], ["N", 0.1667, 0.1667, 0.1272], ["N", 0.3333, 0.5, 0.1272], ["N", 0.5, 0.8333, 0.1272], ["N", 0.5, 0.3333, 0.1272], ["N", 0.6667, 0.6667, 0.1272], ["N", 0.8333, 1.0, 0.1272], ["N", 0.6667, 0.1667, 0.1272], ["N", 0.8333, 0.5, 0.1272], ["N", 0.0, 0.8333, 0.1272], ["N", 1.0, 0.3333, 0.1272], ["Ga", 0.1667, 0.6667, 0.1698], ["Ga", 0.3333, 1.0, 0.1698], ["Ga", 0.1667, 0.1667, 0.1698], ["Ga", 0.3333, 0.5, 0.1698], ["Ga", 0.5, 0.8333, 0.1698], ["Ga", 0.5, 0.3333, 0.1698], ["Ga", 0.6667, 0.6667, 0.1698], ["Ga", 0.8333, 1.0, 0.1698], ["Ga", 0.6667, 0.1667, 0.1698], ["Ga", 0.8333, 0.5, 0.1698], ["Ga", 0.0, 0.8333, 0.1698], ["Ga", 1.0, 0.3333, 0.1698], ["N", 0.0, 0.5, 0.1838], ["N", 0.1667, 0.8333, 0.1838], ["N", 0.0, 0.0, 0.1838], ["N", 0.1667, 0.3333, 0.1838], ["N", 0.3333, 0.6667, 0.1838], ["N", 0.3333, 0.1667, 0.1838], ["N", 0.5, 0.5, 0.1838], ["N", 0.6667, 0.8333, 0.1838], ["N", 0.5, 0.0, 0.1838], ["N", 0.6667, 0.3333, 0.1838], ["N", 0.8333, 0.6667, 0.1838], ["N", 0.8333, 0.1667, 0.1838], ["Ga", 0.0, 0.5, 0.2265], ["Ga", 0.1667, 0.8333, 0.2265], ["Ga", 0.0, 0.0, 0.2265], ["Ga", 0.1667, 0.3333, 0.2265], ["Ga", 0.3333, 0.6667, 0.2265], ["Ga", 0.3333, 0.1667, 0.2265], ["Ga", 0.5, 0.5, 0.2265], ["Ga", 0.6667, 0.8333, 0.2265], ["Ga", 0.5, 0.0, 0.2265], ["Ga", 0.6667, 0.3333, 0.2265], ["Ga", 0.8333, 0.6667, 0.2265], ["Ga", 0.8333, 0.1667, 0.2265], ["N", 0.1667, 0.6667, 0.2404], ["N", 0.3333, 1.0, 0.2404], ["N", 0.1667, 0.1667, 0.2404], ["N", 0.3333, 0.5, 0.2404], ["N", 0.5, 0.8333, 0.2404], ["N", 0.5, 0.3333, 0.2404], ["N", 0.6667, 0.6667, 0.2404], ["N", 0.8333, 1.0, 0.2404], ["N", 0.6667, 0.1667, 0.2404], ["N", 0.8333, 0.5, 0.2404], ["N", 0.0, 0.8333, 0.2404], ["N", 1.0, 0.3333, 0.2404], ["H", 0.3333, 1.0, 0.2626], ["H", 0.1667, 0.1667, 0.2626], ["H", 0.3333, 0.5, 0.2626], ["H", 0.5, 0.8333, 0.2626], ["H", 0.6667, 0.6667, 0.2626], ["H", 0.6667, 0.1667, 0.2626], ["H", 0.8333, 0.5, 0.2626], ["H", 0.0, 0.8333, 0.2626], ["H", 1.0, 0.3333, 0.2626], ["N", 0.833, 0.4151, 0.9191], ["Si", 0.7828, 0.068, 0.887], ["O", 0.4981, 0.5287, 0.6472], ["Ti", 0.4293, 0.9036, 0.7205], ["Ti", 0.4782, 0.3411, 0.9424], ["Si", 0.0262, 0.2465, 0.8465], ["Si", 0.3543, 0.0173, 0.6607], ["O", 0.7388, 0.3399, 0.756], ["O", 0.0709, 0.8619, 0.6922], ["O", 0.2888, 0.6138, 0.6514], ["Ti", 0.0979, 0.6853, 0.7379], ["O", 0.0154, 0.7971, 0.8233], ["N", 0.3963, 0.8531, 0.8396], ["N", 0.3468, 0.9395, 0.7937], ["O", 0.834, 0.8462, 0.8406], ["Si", 0.655, 0.6491, 0.7282], ["Si", 0.113, 0.4216, 0.7311], ["Ti", 0.9745, 0.8311, 0.8697], ["N", 0.1815, 0.8705, 0.8717], ["O", 0.5858, 0.3926, 0.8679], ["O", 0.3348, 0.1811, 0.8819], ["N", 0.9844, 0.8597, 0.9128], ["O", 0.0738, 0.0235, 0.8624], ["Ti", 0.9193, 0.617, 0.805], ["O", 0.6487, 0.517, 0.9179], ["O", 0.7649, 0.1037, 0.6571], ["O", 0.0252, 0.4959, 0.9632], ["O", 0.0271, 0.3441, 0.9173], ["N", 0.1337, 0.5976, 0.8717], ["O", 0.9474, 0.3175, 0.7316], ["Si", 0.5024, 0.234, 0.8798], ["O", 0.0114, 0.0185, 0.653], ["N", 0.2922, 0.1224, 0.6498], ["Si", 0.7632, 0.4992, 0.9395], ["Si", 0.0851, 0.5322, 0.8376], ["O", 0.8825, 0.1991, 0.8661], ["N", 0.3532, 0.6638, 0.9581], ["N", 0.8652, 0.9591, 0.7743], ["N", 0.9996, 0.584, 0.7036], ["N", 0.6625, 0.079, 0.9083], ["Ti", 0.9649, 0.9718, 0.8056], ["Si", 0.7793, 0.259, 0.7315], ["Ti", 0.6406, 0.1729, 0.9371], ["O", 0.2481, 0.8518, 0.6502], ["Si", 0.9794, 0.999, 0.9269], ["N", 0.6438, 0.3668, 0.9617], ["O", 0.0752, 0.6815, 0.9154], ["N", 0.752, 0.3478, 0.6457], ["Ti", 0.6324, 0.4028, 0.7735], ["Ti", 0.2283, 0.8426, 0.8251], ["Si", 0.1651, 0.1416, 0.6658], ["O", 0.5661, 0.9248, 0.6941], ["N", 0.7306, 0.2874, 0.6977], ["O", 0.5774, 0.633, 0.6962], ["O", 0.2934, 0.0549, 0.832], ["O", 0.3479, 0.2151, 0.7474], ["N", 0.845, 0.6268, 0.8773], ["N", 0.2182, 0.9147, 0.7427], ["O", 0.9899, 0.133, 0.822], ["Ti", 0.7649, 0.9556, 0.7428], ["Ti", 0.4787, 0.8412, 0.9415], ["O", 0.1497, 0.2885, 0.8704], ["O", 0.6018, 0.6381, 0.8704], ["Si", 0.1975, 0.9838, 0.7115], ["N", 0.7916, 0.6447, 0.6585], ["O", 0.1545, 0.5609, 0.75], ["O", 0.9458, 0.9815, 0.961], ["Ti", 0.4879, 0.101, 0.8187], ["O", 0.5552, 0.7569, 0.8116], ["Si", 0.6686, 0.5475, 0.8822], ["Ti", 0.2895, 0.061, 0.7724], ["Ti", 0.497, 0.9461, 0.8727], ["Si", 0.709, 0.9507, 0.677], ["O", 0.4577, 0.853, 0.755], ["O", 0.1387, 0.6483, 0.8121], ["O", 0.3531, 0.4484, 0.9182], ["O", 0.4779, 0.4984, 0.9643], ["O", 0.5096, 0.0152, 0.9603], ["O", 0.1497, 0.8549, 0.9598], ["Ti", 0.8432, 0.4899, 0.6753], ["Ti", 0.8951, 0.8371, 0.6868], ["O", 0.5276, 0.2312, 0.915], ["Ti", 0.3242, 0.4668, 0.674], ["N", 0.5359, 0.1283, 0.8603], ["O", 0.3542, 0.0201, 0.6968], ["O", 0.2762, 0.7522, 0.7072], ["O", 0.3546, 0.2034, 0.9625], ["Si", 0.0212, 0.7665, 0.9379], ["N", 0.6834, 0.8202, 0.6529], ["N", 0.8278, 0.956, 0.7018], ["O", 0.1359, 0.0391, 0.7873], ["O", 0.8682, 0.0174, 0.9066], ["O", 0.9766, 0.6573, 0.7669], ["N", 0.8727, 0.6496, 0.9566], ["O", 0.1991, 0.3737, 0.9622], ["O", 0.818, 0.7117, 0.717], ["Si", 0.3431, 0.5084, 0.9508], ["O", 0.8222, 0.23, 0.9592], ["O", 0.1736, 0.4767, 0.697], ["O", 0.1826, 0.3304, 0.7424], ["N", 0.1691, 0.1209, 0.7036], ["O", 0.0094, 0.56, 0.6494], ["O", 0.1862, 0.2952, 0.6527], ["O", 0.6681, 0.9356, 0.8657], ["Si", 0.228, 0.0435, 0.8639], ["O", 0.1282, 0.1434, 0.9226], ["Ti", 0.6526, 0.7803, 0.8439], ["Si", 0.2102, 0.7505, 0.8912], ["Si", 0.6796, 0.1985, 0.6655], ["Ti", 0.1578, 0.6324, 0.6777], ["O", 0.6367, 0.7662, 0.7449], ["Si", 0.269, 0.2669, 0.7255], ["Ti", 0.483, 0.8688, 0.7963], ["O", 0.9172, 0.4855, 0.8403], ["O", 0.0863, 0.3933, 0.8289], ["O", 0.5995, 0.5057, 0.7456], ["O", 0.7094, 0.0939, 0.74], ["O", 0.6103, 0.0431, 0.8045], ["O", 0.4933, 0.2297, 0.7932], ["Si", 0.6384, 0.6522, 0.6632], ["Si", 0.9376, 0.3747, 0.9407], ["N", 0.7332, 0.5283, 0.8015], ["Ti", 0.1677, 0.3088, 0.909], ["Ti", 0.9334, 0.5252, 0.8832], ["N", 0.52, 0.0776, 0.6504], ["N", 0.3775, 0.827, 0.9039], ["O", 0.6343, 0.8507, 0.9562], ["N", 0.3645, 0.3841, 0.7001]]}, "structure_after_r2scan": {"lattice_angstrom": [[9.567, 5.524, 0.0], [-9.567, 5.524, 0.0], [0.0, 0.0, 45.875]], "sites_fractional": [["Ga", 0.9985, 0.4999, 0.6107], ["Ga", 0.175, 0.8308, 0.6119], ["Ga", 0.9988, 0.9983, 0.6123], ["Ga", 0.1697, 0.3262, 0.6119], ["Ga", 0.3292, 0.6588, 0.6136], ["Ga", 0.3322, 0.1599, 0.6108], ["Ga", 0.4996, 0.4959, 0.6076], ["Ga", 0.6706, 0.8319, 0.6128], ["Ga", 0.5041, 0.0034, 0.611], ["Ga", 0.6776, 0.3299, 0.6098], ["Ga", 0.8302, 0.6594, 0.6145], ["Ga", 0.8298, 0.1787, 0.6124], ["N", 0.1692, 0.6639, 0.5971], ["N", 0.3353, 0.9969, 0.5959], ["N", 0.1656, 0.1621, 0.5968], ["N", 0.3307, 0.4941, 0.5972], ["N", 0.4993, 0.8288, 0.6002], ["N", 0.5041, 0.3285, 0.5984], ["N", 0.6694, 0.666, 0.5971], ["N", 0.834, 0.0055, 0.5995], ["N", 0.6655, 0.16, 0.594], ["N", 0.8363, 0.5045, 0.596], ["N", 0.0008, 0.8292, 0.6006], ["N", 0.0061, 0.3339, 0.5993], ["Ga", 0.1676, 0.6669, 0.5551], ["Ga", 0.3337, 0.9994, 0.5545], ["Ga", 0.1663, 0.166, 0.5548], ["Ga", 0.3319, 0.4996, 0.5548], ["Ga", 0.4997, 0.8327, 0.5563], ["Ga", 0.5007, 0.3316, 0.5551], ["Ga", 0.6685, 0.6676, 0.5549], ["Ga", 0.8332, 0.0013, 0.5561], ["Ga", 0.6664, 0.1653, 0.5533], ["Ga", 0.8339, 0.5017, 0.5545], ["Ga", 0.0, 0.832, 0.5564], ["Ga", 0.0008, 0.3332, 0.5555], ["N", 0.0, 0.5, 0.541], ["N", 0.1667, 0.8333, 0.541], ["N", 0.0, 0.0, 0.541], ["N", 0.1667, 0.3333, 0.541], ["N", 0.3333, 0.6667, 0.541], ["N", 0.3333, 0.1667, 0.541], ["N", 0.5, 0.5, 0.541], ["N", 0.6667, 0.8333, 0.541], ["N", 0.5, 0.0, 0.541], ["N", 0.6667, 0.3333, 0.541], ["N", 0.8333, 0.6667, 0.541], ["N", 0.8333, 0.1667, 0.541], ["Ga", 0.0, 0.5, 0.4984], ["Ga", 0.1667, 0.8333, 0.4984], ["Ga", 0.0, 0.0, 0.4984], ["Ga", 0.1667, 0.3333, 0.4984], ["Ga", 0.3333, 0.6667, 0.4984], ["Ga", 0.3333, 0.1667, 0.4984], ["Ga", 0.5, 0.5, 0.4984], ["Ga", 0.6667, 0.8333, 0.4984], ["Ga", 0.5, 0.0, 0.4984], ["Ga", 0.6667, 0.3333, 0.4984], ["Ga", 0.8333, 0.6667, 0.4984], ["Ga", 0.8333, 0.1667, 0.4984], ["N", 0.1667, 0.6667, 0.4844], ["N", 0.3333, 1.0, 0.4844], ["N", 0.1667, 0.1667, 0.4844], ["N", 0.3333, 0.5, 0.4844], ["N", 0.5, 0.8333, 0.4844], ["N", 0.5, 0.3333, 0.4844], ["N", 0.6667, 0.6667, 0.4844], ["N", 0.8333, 1.0, 0.4844], ["N", 0.6667, 0.1667, 0.4844], ["N", 0.8333, 0.5, 0.4844], ["N", 0.0, 0.8333, 0.4844], ["N", 1.0, 0.3333, 0.4844], ["Ga", 0.1667, 0.6667, 0.4418], ["Ga", 0.3333, 1.0, 0.4418], ["Ga", 0.1667, 0.1667, 0.4418], ["Ga", 0.3333, 0.5, 0.4418], ["Ga", 0.5, 0.8333, 0.4418], ["Ga", 0.5, 0.3333, 0.4418], ["Ga", 0.6667, 0.6667, 0.4418], ["Ga", 0.8333, 1.0, 0.4418], ["Ga", 0.6667, 0.1667, 0.4418], ["Ga", 0.8333, 0.5, 0.4418], ["Ga", 0.0, 0.8333, 0.4418], ["Ga", 1.0, 0.3333, 0.4418], ["N", 0.0, 0.5, 0.4278], ["N", 0.1667, 0.8333, 0.4278], ["N", 0.0, 0.0, 0.4278], ["N", 0.1667, 0.3333, 0.4278], ["N", 0.3333, 0.6667, 0.4278], ["N", 0.3333, 0.1667, 0.4278], ["N", 0.5, 0.5, 0.4278], ["N", 0.6667, 0.8333, 0.4278], ["N", 0.5, 0.0, 0.4278], ["N", 0.6667, 0.3333, 0.4278], ["N", 0.8333, 0.6667, 0.4278], ["N", 0.8333, 0.1667, 0.4278], ["Ga", 0.0, 0.5, 0.3852], ["Ga", 0.1667, 0.8333, 0.3852], ["Ga", 0.0, 0.0, 0.3852], ["Ga", 0.1667, 0.3333, 0.3852], ["Ga", 0.3333, 0.6667, 0.3852], ["Ga", 0.3333, 0.1667, 0.3852], ["Ga", 0.5, 0.5, 0.3852], ["Ga", 0.6667, 0.8333, 0.3852], ["Ga", 0.5, 0.0, 0.3852], ["Ga", 0.6667, 0.3333, 0.3852], ["Ga", 0.8333, 0.6667, 0.3852], ["Ga", 0.8333, 0.1667, 0.3852], ["N", 0.1667, 0.6667, 0.3712], ["N", 0.3333, 1.0, 0.3712], ["N", 0.1667, 0.1667, 0.3712], ["N", 0.3333, 0.5, 0.3712], ["N", 0.5, 0.8333, 0.3712], ["N", 0.5, 0.3333, 0.3712], ["N", 0.6667, 0.6667, 0.3712], ["N", 0.8333, 1.0, 0.3712], ["N", 0.6667, 0.1667, 0.3712], ["N", 0.8333, 0.5, 0.3712], ["N", 0.0, 0.8333, 0.3712], ["N", 1.0, 0.3333, 0.3712], ["H", 0.3333, 1.0, 0.349], ["H", 0.1667, 0.1667, 0.349], ["H", 0.3333, 0.5, 0.349], ["H", 0.5, 0.8333, 0.349], ["H", 0.6667, 0.6667, 0.349], ["H", 0.6667, 0.1667, 0.349], ["H", 0.8333, 0.5, 0.349], ["H", 0.0, 0.8333, 0.349], ["H", 1.0, 0.3333, 0.349], ["Ga", 0.0023, 0.5021, 0.0016], ["Ga", 0.1642, 0.8365, 0.9995], ["Ga", 0.9939, 0.9994, 0.9988], ["Ga", 0.1673, 0.3363, 0.0013], ["Ga", 0.3319, 0.6679, 0.9997], ["Ga", 0.3313, 0.1691, 0.002], ["Ga", 0.5011, 0.5037, 0.0044], ["Ga", 0.6657, 0.8374, 0.996], ["Ga", 0.4998, 0.0046, 0.001], ["Ga", 0.6642, 0.3395, 0.0019], ["Ga", 0.8404, 0.6678, 0.997], ["Ga", 0.832, 0.1738, 0.9996], ["N", 0.1681, 0.6716, 0.0139], ["N", 0.3323, 0.0018, 0.0138], ["N", 0.1617, 0.1654, 0.0135], ["N", 0.3328, 0.5038, 0.0158], ["N", 0.5, 0.8365, 0.0133], ["N", 0.4971, 0.3351, 0.0164], ["N", 0.6735, 0.6738, 0.0119], ["N", 0.828, 0.0041, 0.0125], ["N", 0.6654, 0.1713, 0.014], ["N", 0.835, 0.5022, 0.0147], ["N", 0.9978, 0.8357, 0.0137], ["N", 0.9996, 0.3326, 0.0148], ["Ga", 0.1674, 0.6678, 0.0564], ["Ga", 0.3329, 0.9995, 0.0566], ["Ga", 0.1652, 0.166, 0.0564], ["Ga", 0.3327, 0.5007, 0.0575], ["Ga", 0.5004, 0.8333, 0.056], ["Ga", 0.4997, 0.3332, 0.058], ["Ga", 0.6698, 0.6697, 0.0556], ["Ga", 0.832, 0.0003, 0.0556], ["Ga", 0.6668, 0.1672, 0.0567], ["Ga", 0.8338, 0.5011, 0.0567], ["Ga", 0.9993, 0.8332, 0.056], ["Ga", 0.9997, 0.3328, 0.0569], ["N", 0.0, 0.5, 0.0706], ["N", 0.1667, 0.8333, 0.0706], ["N", 0.0, 0.0, 0.0706], ["N", 0.1667, 0.3333, 0.0706], ["N", 0.3333, 0.6667, 0.0706], ["N", 0.3333, 0.1667, 0.0706], ["N", 0.5, 0.5, 0.0706], ["N", 0.6667, 0.8333, 0.0706], ["N", 0.5, 0.0, 0.0706], ["N", 0.6667, 0.3333, 0.0706], ["N", 0.8333, 0.6667, 0.0706], ["N", 0.8333, 0.1667, 0.0706], ["Ga", 0.0, 0.5, 0.1132], ["Ga", 0.1667, 0.8333, 0.1132], ["Ga", 0.0, 0.0, 0.1132], ["Ga", 0.1667, 0.3333, 0.1132], ["Ga", 0.3333, 0.6667, 0.1132], ["Ga", 0.3333, 0.1667, 0.1132], ["Ga", 0.5, 0.5, 0.1132], ["Ga", 0.6667, 0.8333, 0.1132], ["Ga", 0.5, 0.0, 0.1132], ["Ga", 0.6667, 0.3333, 0.1132], ["Ga", 0.8333, 0.6667, 0.1132], ["Ga", 0.8333, 0.1667, 0.1132], ["N", 0.1667, 0.6667, 0.1272], ["N", 0.3333, 1.0, 0.1272], ["N", 0.1667, 0.1667, 0.1272], ["N", 0.3333, 0.5, 0.1272], ["N", 0.5, 0.8333, 0.1272], ["N", 0.5, 0.3333, 0.1272], ["N", 0.6667, 0.6667, 0.1272], ["N", 0.8333, 1.0, 0.1272], ["N", 0.6667, 0.1667, 0.1272], ["N", 0.8333, 0.5, 0.1272], ["N", 0.0, 0.8333, 0.1272], ["N", 1.0, 0.3333, 0.1272], ["Ga", 0.1667, 0.6667, 0.1698], ["Ga", 0.3333, 1.0, 0.1698], ["Ga", 0.1667, 0.1667, 0.1698], ["Ga", 0.3333, 0.5, 0.1698], ["Ga", 0.5, 0.8333, 0.1698], ["Ga", 0.5, 0.3333, 0.1698], ["Ga", 0.6667, 0.6667, 0.1698], ["Ga", 0.8333, 1.0, 0.1698], ["Ga", 0.6667, 0.1667, 0.1698], ["Ga", 0.8333, 0.5, 0.1698], ["Ga", 0.0, 0.8333, 0.1698], ["Ga", 1.0, 0.3333, 0.1698], ["N", 0.0, 0.5, 0.1838], ["N", 0.1667, 0.8333, 0.1838], ["N", 0.0, 0.0, 0.1838], ["N", 0.1667, 0.3333, 0.1838], ["N", 0.3333, 0.6667, 0.1838], ["N", 0.3333, 0.1667, 0.1838], ["N", 0.5, 0.5, 0.1838], ["N", 0.6667, 0.8333, 0.1838], ["N", 0.5, 0.0, 0.1838], ["N", 0.6667, 0.3333, 0.1838], ["N", 0.8333, 0.6667, 0.1838], ["N", 0.8333, 0.1667, 0.1838], ["Ga", 0.0, 0.5, 0.2265], ["Ga", 0.1667, 0.8333, 0.2265], ["Ga", 0.0, 0.0, 0.2265], ["Ga", 0.1667, 0.3333, 0.2265], ["Ga", 0.3333, 0.6667, 0.2265], ["Ga", 0.3333, 0.1667, 0.2265], ["Ga", 0.5, 0.5, 0.2265], ["Ga", 0.6667, 0.8333, 0.2265], ["Ga", 0.5, 0.0, 0.2265], ["Ga", 0.6667, 0.3333, 0.2265], ["Ga", 0.8333, 0.6667, 0.2265], ["Ga", 0.8333, 0.1667, 0.2265], ["N", 0.1667, 0.6667, 0.2404], ["N", 0.3333, 1.0, 0.2404], ["N", 0.1667, 0.1667, 0.2404], ["N", 0.3333, 0.5, 0.2404], ["N", 0.5, 0.8333, 0.2404], ["N", 0.5, 0.3333, 0.2404], ["N", 0.6667, 0.6667, 0.2404], ["N", 0.8333, 1.0, 0.2404], ["N", 0.6667, 0.1667, 0.2404], ["N", 0.8333, 0.5, 0.2404], ["N", 0.0, 0.8333, 0.2404], ["N", 1.0, 0.3333, 0.2404], ["H", 0.3333, 1.0, 0.2626], ["H", 0.1667, 0.1667, 0.2626], ["H", 0.3333, 0.5, 0.2626], ["H", 0.5, 0.8333, 0.2626], ["H", 0.6667, 0.6667, 0.2626], ["H", 0.6667, 0.1667, 0.2626], ["H", 0.8333, 0.5, 0.2626], ["H", 0.0, 0.8333, 0.2626], ["H", 1.0, 0.3333, 0.2626], ["N", 0.8304, 0.4048, 0.9196], ["Si", 0.789, 0.059, 0.8855], ["O", 0.492, 0.5097, 0.6479], ["Ti", 0.4328, 0.8891, 0.7196], ["Ti", 0.4783, 0.3326, 0.9423], ["Si", 0.0407, 0.2402, 0.8454], ["Si", 0.3534, 0.0074, 0.6611], ["O", 0.7366, 0.323, 0.7556], ["O", 0.0622, 0.8413, 0.6883], ["O", 0.2889, 0.6011, 0.6525], ["Ti", 0.0814, 0.6569, 0.7386], ["O", 0.0162, 0.7574, 0.8315], ["N", 0.3975, 0.8389, 0.8401], ["N", 0.3326, 0.9175, 0.7928], ["O", 0.8293, 0.8396, 0.8344], ["Si", 0.6541, 0.6258, 0.7281], ["Si", 0.0866, 0.3885, 0.7299], ["Ti", 0.9799, 0.8196, 0.8688], ["N", 0.1958, 0.8745, 0.8726], ["O", 0.5895, 0.3879, 0.8677], ["O", 0.3343, 0.181, 0.8787], ["N", 0.9898, 0.8516, 0.9128], ["O", 0.0683, 0.0095, 0.8629], ["Ti", 0.9176, 0.5962, 0.807], ["O", 0.6481, 0.5094, 0.9182], ["O", 0.7515, 0.078, 0.6631], ["O", 0.0269, 0.4876, 0.9631], ["O", 0.0243, 0.3363, 0.9162], ["N", 0.1399, 0.5993, 0.8711], ["O", 0.9208, 0.2836, 0.7266], ["Si", 0.5001, 0.2284, 0.8784], ["O", 0.0059, 0.0119, 0.6532], ["N", 0.2892, 0.1111, 0.6505], ["Si", 0.7634, 0.4926, 0.9395], ["Si", 0.0936, 0.5247, 0.8377], ["O", 0.8908, 0.1809, 0.863], ["N", 0.3541, 0.6586, 0.9581], ["N", 0.8212, 0.988, 0.7739], ["N", 0.9902, 0.5614, 0.7032], ["N", 0.6745, 0.0837, 0.9061], ["Ti", 0.9261, 0.9706, 0.8016], ["Si", 0.7569, 0.2445, 0.7278], ["Ti", 0.6446, 0.1699, 0.935], ["O", 0.2532, 0.844, 0.6495], ["Si", 0.9817, 0.9893, 0.9263], ["N", 0.6427, 0.3589, 0.9615], ["O", 0.08, 0.6748, 0.9155], ["N", 0.7843, 0.3163, 0.6414], ["Ti", 0.6379, 0.3928, 0.7744], ["Ti", 0.2257, 0.8231, 0.8275], ["Si", 0.1607, 0.1296, 0.6663], ["O", 0.5405, 0.8699, 0.6927], ["N", 0.7185, 0.2917, 0.6947], ["O", 0.5709, 0.607, 0.6964], ["O", 0.276, 0.0397, 0.8286], ["O", 0.2957, 0.1686, 0.7532], ["N", 0.8478, 0.6152, 0.8783], ["N", 0.1859, 0.8792, 0.7413], ["O", 0.0252, 0.1381, 0.8196], ["Ti", 0.7142, 0.9286, 0.7426], ["Ti", 0.4793, 0.8354, 0.9418], ["O", 0.1578, 0.2807, 0.8706], ["O", 0.6093, 0.6346, 0.8705], ["Si", 0.1819, 0.955, 0.7098], ["N", 0.7852, 0.6214, 0.6572], ["O", 0.127, 0.5238, 0.75], ["O", 0.9464, 0.9733, 0.9606], ["Ti", 0.4763, 0.0936, 0.8169], ["O", 0.5474, 0.7438, 0.8115], ["Si", 0.6723, 0.5409, 0.8825], ["Ti", 0.2298, 0.9999, 0.7728], ["Ti", 0.4983, 0.9406, 0.8716], ["Si", 0.6982, 0.9245, 0.6788], ["O", 0.4803, 0.8462, 0.754], ["O", 0.1463, 0.6354, 0.8112], ["O", 0.3522, 0.4456, 0.9177], ["O", 0.4774, 0.4913, 0.964], ["O", 0.5136, 0.0114, 0.9594], ["O", 0.153, 0.8466, 0.96], ["Ti", 0.8488, 0.4786, 0.6746], ["Ti", 0.8868, 0.825, 0.6867], ["O", 0.5227, 0.2214, 0.9138], ["Ti", 0.3274, 0.4517, 0.6778], ["N", 0.5258, 0.1183, 0.8585], ["O", 0.3457, 0.9991, 0.6975], ["O", 0.2681, 0.7333, 0.7093], ["O", 0.3536, 0.1959, 0.9623], ["Si", 0.0244, 0.7592, 0.9379], ["N", 0.6875, 0.8028, 0.6538], ["N", 0.8099, 0.9289, 0.7047], ["O", 0.0552, 0.9379, 0.785], ["O", 0.8685, 0.0049, 0.906], ["O", 0.9671, 0.6335, 0.7682], ["N", 0.875, 0.6421, 0.9568], ["O", 0.2001, 0.3683, 0.9619], ["O", 0.8145, 0.6897, 0.7154], ["Si", 0.344, 0.5034, 0.9505], ["O", 0.8229, 0.222, 0.9589], ["O", 0.1652, 0.455, 0.6974], ["O", 0.1475, 0.2925, 0.7425], ["N", 0.1562, 0.0951, 0.7036], ["O", 0.0155, 0.555, 0.6495], ["O", 0.1893, 0.2872, 0.6538], ["O", 0.6693, 0.9267, 0.8651], ["Si", 0.2269, 0.0384, 0.8622], ["O", 0.1288, 0.137, 0.9225], ["Ti", 0.6492, 0.7703, 0.8428], ["Si", 0.2161, 0.7485, 0.8917], ["Si", 0.6817, 0.1846, 0.6649], ["Ti", 0.16, 0.6159, 0.6783], ["O", 0.6382, 0.7367, 0.7473], ["Si", 0.2418, 0.2335, 0.7279], ["Ti", 0.4787, 0.8597, 0.7962], ["O", 0.9231, 0.4682, 0.8412], ["O", 0.1015, 0.3897, 0.8293], ["O", 0.5969, 0.48, 0.7449], ["O", 0.6585, 0.0736, 0.7303], ["O", 0.6003, 0.0344, 0.8034], ["O", 0.5033, 0.2378, 0.7957], ["Si", 0.6351, 0.6307, 0.6634], ["Si", 0.9378, 0.3666, 0.9406], ["N", 0.7356, 0.5179, 0.8032], ["Ti", 0.1681, 0.3026, 0.909], ["Ti", 0.9372, 0.5162, 0.8834], ["N", 0.5194, 0.0725, 0.6504], ["N", 0.3851, 0.8249, 0.904], ["O", 0.6364, 0.8464, 0.956], ["N", 0.3498, 0.3579, 0.7044]]}, "definitions": "The barrier for holes is the channel's valence edge less the insulator's, and that for electrons is the insulator's conduction edge less the channel's. By our own rule, the glass's valence edge passes over one filled level for every 20 anions, which in oxides usually puts it 0.2 to 0.7 eV under the highest, and with nitrogen can put it further. Its conduction edge passes over up to as many empty levels that are spread over fewer than ten atoms.", "run_times": ["r²SCAN and HSE06 on the channel's crystal (4 atoms): 11 s on 16 vCPUs (Intel Xeon).", "melt, quench and vibrations of the glass with PET-MAD, 6 runs (115 atoms): 1,496 to 3,101 s each on 4 vCPUs (AMD EPYC).", "r²SCAN relaxation of the glass in the DFT code, 6 runs (115 atoms): 349 to 1,073 s each on 16 vCPUs (Intel Xeon).", "levels of the glass in the DFT code, once with HSE06 and twice with dielectric-dependent PBE0, 6 runs (115 atoms): 582 to 804 s each on 16 vCPUs (Intel Xeon).", "melt and quench of the insulator on the channel with PET-MAD, 10 runs (296 atoms): 568 to 1,846 s each on 16 vCPUs (AMD EPYC, Intel Xeon).", "r²SCAN relaxation of the stack in the DFT code, 10 runs (386 atoms): 430 to 943 s each on 16 vCPUs (Intel Xeon)."]}